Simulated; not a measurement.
{"formula": "LaMg2CrN4", "space_group": "Pmn2_1", "property": "magnetic ordering temperature, exchange couplings and magnons", "method": {"name": "r²SCAN fit to collinear orders' energies, with a classical Monte Carlo", "program": "The DFT code and UppASD 6.0.2", "known_error": "On insulators in our tests, it came within a quarter of the measured ordering temperature for 8 of 17, and was mostly too high."}, "notes": ["The couplings are from the energies of collinear orders, with the relaxed crystal held. 18 runs were made, in cells of up to 32 atoms. The k-meshes have 48 to 96 points.", "The Curie–Weiss temperature is much rougher than an ordering temperature, and can have the wrong sign where couplings compete.", "A coupling's neighbours are the number of such pairs that an atom of its first site has, on average.", "With the same couplings, quantum spins S would have mean-field and Curie–Weiss temperatures (S + 1)/S times as large as these classical ones.", "For Cr, Mn, Fe and Ni, r²SCAN's couplings are about 1.2 to 2.2 times too strong (judging by Alaei et al., arXiv:2504.15764). Classical spins order too low, which partly hides that in the temperature.", "The remaining notes are on the crystal's structure and ground state.", "r²SCAN can choose the wrong magnetic order, or give one to a crystal that really has none."], "caution": "The crystal's structure or ground state is in some doubt; see the notes after the results.", "structure": {"cell": {"a": 7.091, "b": 5.782, "c": 5.413}, "sites": [["La", "2a", 0, 0.1503, 0], ["Mg", "4b", 0.2448, 0.3374, 0.4846], ["Cr", "2a", 0, 0.805, 0.4766], ["N", "2a", 0, 0.1183, 0.5187], ["N", "2a", 0, 0.766, 0.1504], ["N", "4b", 0.2047, 0.6733, 0.6063]], "relaxed_in": "r²SCAN", "starting_structure": "a calculated one from the Alexandria database"}, "values": {"curie_temperature_K": 37, "mean_field_temperature_K": 51, "curie_weiss_temperature_K": 51, "model_keeps_the_order": true, "magnon_bandwidth_meV": 57, "spin_wave_stiffness_meV_Å2": 103, "exchange_stiffness_pJ_per_m": 0.37, "mean_spins_with_what_they_induce_μB": {"Cr": 1.0}, "chief_couplings": [{"pair": "Cr–Cr", "distance_Å": 5.0, "neighbours": 4, "J_meV": 1.03}, {"pair": "Cr–Cr", "distance_Å": 5.41, "neighbours": 2, "J_meV": 0.17}, {"pair": "Cr–Cr", "distance_Å": 5.69, "neighbours": 4, "J_meV": 2.51}, {"pair": "Cr–Cr", "distance_Å": 5.78, "neighbours": 2, "J_meV": -0.11}, {"pair": "Cr–Cr", "distance_Å": 7.09, "neighbours": 2, "J_meV": -0.22}, {"pair": "Cr–Cr", "distance_Å": 7.92, "neighbours": 2, "J_meV": -0.14}, {"pair": "Cr–Cr", "distance_Å": 8.92, "neighbours": 4, "J_meV": -0.08}]}, "ground_state": {"method": "r²SCAN", "program": "dft", "energy_above_hull_meV_per_atom": 80, "magnetic_order": "ferromagnetic"}, "notes_on_the_results": {"notes": ["They are fitted to E = −Σ J e·e over pairs of unit vectors, so a positive J favours parallel spins. There are 7 couplings, out to 8.9 Å, which take in those of longer bonds. The fit has no separate term for one bond within that reach, at 7.92 Å, so its coupling is either missing or taken in by others. The fit misses the energies by 0.06 meV per spin, where those energies span 14 meV per spin.", "All of one atom's couplings add up to: Cr +13.2 meV.", "In the model this order is stable against every small turn, so no spiral, canting or other order lies lower.", "The magnons are from linear spin-wave theory without anisotropy. Their stiffness is the geometric mean of three principal values that run from 81 to 140 meV Å².", "The remaining notes are on the crystal's structure and ground state.", "Calculated moments can open a gap as narrow as this crystal's in one that is really a metal, as r²SCAN's do in TaSe₂, though a real gap may also be wider."]}, "run_times": {"this_property": ["r²SCAN single point, 17 runs (spin-polarised): from 8 s (16 atoms, 96 k-points) to 55 s (32 atoms, 48 k-points) on 16 vCPUs, summing to 8.1 min.", "r²SCAN single point (16 atoms, 96 k-points, spin-polarised): 35 s on 4 vCPUs (Intel Xeon).", "UppASD, classical Heisenberg Monte Carlo temperature scan with the model's ground state and spin waves (2 spins and 20 couplings per cell, supercells of some thousands of spins): 14 s on 16 vCPUs (Intel Xeon).", "Together these used 2.3 vCPU-hours."]}}